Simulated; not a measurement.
{"formula": "Hg7P6Br4", "space_group": "P2_1/c", "property": "electric field gradients and quadrupole couplings", "method": {"name": "r²SCAN", "program": "dft", "known_error": "These runs use's own PAW data, which differ from the ground state's."}, "notes": ["The gradients are for atoms at rest. Vzz is the tensor's principal value of largest size. A coupling is the size of eQVzz/h, for the isotope's tabulated quadrupole moment Q (Stone, IAEA, INDC(NDS)-0833, 2021). A site's number counts its element's sites in the structure's order.", "Spin–orbit coupling is left out, which can move the gradients at and beside Hg. In our tests it moved some heavy elements' by next to nothing, and Bi's in Bi₂Se₃ by over half.", "The remaining notes are on the crystal's structure and ground state.", "The gap in r²SCAN is typically 20 to 30% too narrow, by our tests."], "values": {"sites": {"Hg1": {"Vzz_1e21_V_per_m2": -68.9, "asymmetry": 0.29, "Vzz_axis": "towards a neighbouring P", "isotope": "201Hg", "quadrupole_coupling_size_MHz": 645, "highest_NQR_line_MHz": 327}, "Hg2": {"Vzz_1e21_V_per_m2": -67.9, "asymmetry": 0.25, "Vzz_axis": "towards a neighbouring P", "isotope": "201Hg", "quadrupole_coupling_size_MHz": 635, "highest_NQR_line_MHz": 321}, "Hg3": {"Vzz_1e21_V_per_m2": -64.7, "asymmetry": 0.13, "Vzz_axis": "towards a neighbouring P", "isotope": "201Hg", "quadrupole_coupling_size_MHz": 605, "highest_NQR_line_MHz": 303}, "Hg4": {"Vzz_1e21_V_per_m2": -65.3, "asymmetry": 0.17, "Vzz_axis": "towards a neighbouring P", "isotope": "201Hg", "quadrupole_coupling_size_MHz": 611, "highest_NQR_line_MHz": 307}, "P1": {"Vzz_1e21_V_per_m2": 4.09, "asymmetry": 0.75}, "P2": {"Vzz_1e21_V_per_m2": 5.02, "asymmetry": 0.2}, "P3": {"Vzz_1e21_V_per_m2": 6.54, "asymmetry": 0.75}, "Br1": {"Vzz_1e21_V_per_m2": 8.47, "asymmetry": 0.27, "isotope": "79Br", "quadrupole_coupling_size_MHz": 63.2, "highest_NQR_line_MHz": 32.0}, "Br2": {"Vzz_1e21_V_per_m2": 5.31, "asymmetry": 0.31, "isotope": "79Br", "quadrupole_coupling_size_MHz": 39.7, "highest_NQR_line_MHz": 20.1}}}, "structure": {"cell": {"a": 8.384, "b": 8.199, "c": 14.389, "beta": 117.02}, "sites": [["Hg", "2a", 0, 0, 0], ["Hg", "4e", 0.0237, 0.1109, 0.2931], ["Hg", "4e", 0.2969, 0.6422, 0.0088], ["Hg", "4e", 0.4963, 0.5579, 0.3265], ["P", "4e", 0.258, 0.739, 0.7593], ["P", "4e", 0.2669, 0.6442, 0.6198], ["P", "4e", 0.314, 0.5211, 0.8577], ["Br", "4e", 0.1908, 0.1333, 0.6157], ["Br", "4e", 0.2715, 0.0975, 0.9176]], "relaxed_in": "r²SCAN", "starting_structure": "a calculated one from the Materials Cloud three-dimensional crystals database, as copied in the data set Massive Atomic Diversity"}, "ground_state": {"method": "r²SCAN", "program": "dft", "energy_above_hull_meV_per_atom": 0, "magnetic_order": "none"}, "notes_on_the_results": {"notes": ["We haven't compared a gradient at Hg1, Hg2, Hg3 and Hg4 with measurement, so the known error doesn't cover it."]}, "run_times": {"this_property": ["r²SCAN single point with electric field gradients (34 atoms, 48 k-points): 84 s on 4 vCPUs (Intel Xeon)."]}}